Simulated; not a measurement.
{"formula": "Co2SiO4", "space_group": "Fd-3m", "property": "electric field gradients and quadrupole couplings", "method": {"name": "r²SCAN+U (U = 2.3 eV on Co)", "program": "dft", "known_error": "In our tests on 74 crystals, none a known magnet or with a U, 83 quadrupole couplings lay typically 10% from the measured ones, but small ones can be far off, and in four salts with nearly degenerate d orbitals Fe's Mössbauer splittings were mostly 1.6 to 3 times too large."}, "notes": ["The gradients are for atoms at rest. Vzz is the tensor's principal value of largest size. A coupling is the size of eQVzz/h, for the isotope's tabulated quadrupole moment Q (Stone, IAEA, INDC(NDS)-0833, 2021).", "The remaining notes are on the crystal's structure and ground state.", "In our tests on oxides, the gap in r²SCAN with a U missed measured ones by 0.5 eV on average, and was about as often too wide as too narrow.", "r²SCAN+U can choose the wrong magnetic order, or give one to a crystal that really has none."], "caution": "The crystal's structure or ground state is in some doubt; see the notes after the results.", "values": {"sites": {"Co": {"Vzz_1e21_V_per_m2": 11.4, "asymmetry": 0.09, "isotope": "59Co", "quadrupole_coupling_size_MHz": 116, "highest_NQR_line_MHz": 24.8}, "Si": {"Vzz_1e21_V_per_m2": -0.052, "asymmetry": 0.24}, "O": {"Vzz_1e21_V_per_m2": 8.03, "asymmetry": 0.01, "isotope": "17O", "quadrupole_coupling_size_MHz": 4.97, "highest_NQR_line_MHz": 1.49}}}, "structure": {"origin_choice": 2, "cell": {"a": 8.152}, "sites": [["Co", "16c", 0, 0, 0], ["Si", "8b", 0.375, 0.375, 0.375], ["O", "32e", 0.2578, 0.2578, 0.2578]], "relaxed_in": "r²SCAN+U (U = 2.3 eV on Co)", "starting_structure": "a calculated one from the Materials Project"}, "ground_state": {"method": "r²SCAN+U", "program": "dft", "energy_above_hull_meV_per_atom": 25, "magnetic_order": "ferromagnetic", "kind_of_order_is_decided_in_this_method": false}, "notes_on_the_results": {"notes": ["Among the atoms of Co, Vzz lies along 4 different directions.", "By Löwdin's projections, Co's d orbitals hold 7.25 electrons, and dxy + dx²−y² − (dxz + dyz)/2 − dz² is +0.45, with z along the axis of Vzz. These counts move charge from anions to cations, so they compare only between sites with like neighbours, and to about 0.03 electron. A positive imbalance makes Vzz more positive, but uneven p orbitals, which aren't counted, often outweigh it.", "The gradients are those of the magnetic state, whose order, uneven filling of the orbitals or slight distortion can give a site a gradient or an asymmetry that the structure's symmetry forbids. Where it makes a site's atoms differ, the largest is given. Vzz runs from +11.0 to +11.4 at Co and from +7.20 to +8.03 at O. An NQR line leaves out the hyperfine field of that order, which would split it.", "The remaining notes are on the crystal's structure and ground state.", "The crystal lies 25 meV per atom above another structure of this formula, one from the Materials Project in space group Pnma.", "The magnetic order is undecided, since the lowest states are too close to rank with confidence.", "The gap depends on the order: in r²SCAN+U and on the same k-points, another state, with opposed spins and no net moment, has a gap that is 0.07 eV wider.", "The electrons with a U may settle in several states, and this is the lowest that a search found in this cell."]}, "run_times": {"this_property": ["r²SCAN+U single point with electric field gradients (14 atoms, 384 k-points, spin-polarised): 25 s on 16 vCPUs (AMD EPYC).", "r²SCAN+U single point (14 atoms, 384 k-points, spin-polarised): 36 s on 16 vCPUs (AMD EPYC).", "Together these used 16 vCPU-minutes."]}}